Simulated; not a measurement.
{"formula": "Ti2SnC", "space_group": "P6_3/mmc", "property": "relaxed structure and ground state", "method": {"name": "vdW-DF2", "program": "VASP 6.6.1", "in_general": "The crystal is relaxed with density functional theory in VASP, a plane-wave PAW code, using vdW-DF2, a nonlocal van der Waals functional, with spin. DFT starts from a learned potential's guess (PET-MAD or PET-OMat) where that lies near the starting structure, and from the starting structure too where the guess goes far. A few collinear magnetic orders are tried wherever a moment survives, and the relaxation keeps the starting symmetry unless such an order lowers it. All this is at 0 K, for perfectly ordered crystals, without zero-point energy, spin–orbit coupling or a Hubbard U. VASP gives the energies, forces and stresses, and our own optimiser moves the atoms and the cell, with the stress corrected for the finite cutoff."}, "structure": {"cell": {"a": 3.252, "c": 13.998}, "sites": [["Ti", "4f", "1/3", "2/3", 0.5795], ["Sn", "2c", "1/3", "2/3", 0.25], ["C", "2a", 0, 0, 0]], "relaxed_in": "vdW-DF2", "starting_structure": "a calculated one from the Materials Project", "before_relaxation": {"space_group": "P6_3/mmc", "cell": {"a": 3.17, "c": 13.695}, "sites": [["Ti", "4f", "1/3", "2/3", 0.5813], ["Sn", "2c", "1/3", "2/3", 0.25], ["C", "2a", 0, 0, 0]]}}, "values": {"volume_Å3_per_atom": 16.03, "density_g_per_cm3": 5.87, "formation_energy_eV_per_atom": -0.543, "band_gap_eV": 0.0, "magnetic_order": "none"}, "notes_on_the_results": {"notes": ["Relaxed Ti₂SnC: space group P6_3/mmc, 8 atoms in the primitive cell, 16.03 Å³ per atom, 5.87 g/cm³", "Neighbours: Ti has 3 C at 2.18 Å, 9 Ti (3 at 2.91 and 6 at 3.25 Å) and 3 Sn at 3.04 Å. Sn has 6 Ti at 3.04 Å and 6 Sn at 3.25 Å [anticuboctahedron]. C has 6 Ti at 2.18 Å [CTi₆ octahedron, angles 84 to 96°].", "Formation energy: −0.543 eV per atom, from hcp Ti (space group P6_3/mmc), grey Sn (space group Fd-3m) and graphite (space group P6_3/mmc).", "Magnetism: no moments. No lower state came from starting with parallel spins.", "Band gap (vdW-DF2): none, so it is a metal. The density of states at the Fermi level, averaged over about 0.1 eV, is 0.53 per eV per atom."]}, "run_times": {"this_calculation": ["VASP, vdW-DF2 single point, 4 runs (8 atoms): from 56 s (72 k-points, spin-polarised, light settings) to 1.7 min (432 k-points) on 16 vCPUs (AMD EPYC), summing to 4.8 min.", "The learned potential PET-OMat, finite-difference Hessian to precondition DFT's relaxation (8 atoms): 15 s on 4 vCPUs (AMD EPYC).", "VASP, vdW-DF2 relaxation (8 atoms, 243 k-points, 4 steps): 4.0 min on 16 vCPUs (AMD EPYC).", "VASP, vdW-DF2 single point with band energies (8 atoms, 432 k-points, bands at 96 k-points): 1.9 min on 16 vCPUs (AMD EPYC).", "Together these used 2.9 vCPU-hours."]}}